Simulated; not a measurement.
{"formula": "Fr2MnI5", "space_group": "I4mm", "property": "magnetic ground state among collinear orders", "method": {"name": "r²SCAN+U+rVV10 (U = 1.7 eV on Mn)", "program": "dft", "known_error": "On oxides and halides with a U in our tests, it told rightly whether a magnet has a net moment or is an antiferromagnet in 158 of 184, missed measured ordered moments by 0.3 μB on average, and gave an order to 10 of 11 that really have none."}, "notes": ["The moments are spins alone, and a site's is that within a sphere whose radius is about 0.4 of its atom's shortest bond.", "A label such as I1 counts that element's sites, in the structure's order.", "The values with spin–orbit coupling rest on a further run, with no atom moved and the spins started along c. All the others leave it out.", "Nearly all the compounds of Fr from which the hull is built are copies of like elements' compounds, so a missing competing phase is likelier than usual.", "The ground state's two gaps alone don't show whether spin–orbit coupling has inverted the bands.", "In our tests on five chlorides and bromides, the gap in r²SCAN with a U was up to 1.5 eV too narrow.", "With spin–orbit coupling a gap in r²SCAN+U+rVV10 is usually too narrow, unless the bands are inverted, so it needn't be nearer the real one than the gap without."], "caution": "Some of these results are doubtful; see the notes after them.", "values": {"magnetic_order": "ferromagnetic", "kind_of_order_is_decided_in_this_method": true, "net_moment_μB_per_formula_unit": 4.0, "magnetisation_T": 0.12, "site_moments_μB": {"Mn": 4.27, "I1": -0.04, "I2": -0.08}, "with_spin_orbit": {"sizes_of_spin_moments_μB": {"Mn": 4.28}, "net_spin_moment_μB_per_formula_unit": 4.05}, "without_it_on_the_same_k_points": {"sizes_of_spin_moments_μB": {"Mn": 4.27}, "net_spin_moment_μB_per_formula_unit": 4.0}, "list_of_orders": [{"order": "parallel spins", "energy_meV_per_magnetic_atom": 0}, {"order": "spins opposed in 1/4 of the Mn–Mn pairs at 8.04 Å", "energy_meV_per_magnetic_atom": 11.3}, {"order": "spins opposed in half of the Mn–Mn pairs at 8.04 Å", "energy_meV_per_magnetic_atom": 23}, {"order": "spins opposed in all of the Mn–Mn pairs at 8.04 Å", "energy_meV_per_magnetic_atom": 42}]}, "structure": {"cell": {"a": 8.34, "c": 10.935}, "sites": [["Fr", "4b", 0, 0.5, 0], ["Mn", "2a", 0, 0, 0.2069], ["I", "2a", 0, 0, 0.9564], ["I", "8c", 0.229, 0.229, 0.252]], "relaxed_in": "r²SCAN+U+rVV10 (U = 1.7 eV on Mn)", "starting_structure": "a guess, made by putting other elements into another crystal's structure, with its cell estimated from like compounds, by learned potentials and a fit to DFT's volumes"}, "ground_state": {"method": "r²SCAN+U+rVV10", "program": "dft", "energy_above_hull_meV_per_atom": 72}, "notes_on_the_results": {"notes": ["By their coarse meshes of k-points, the list's energies can be several meV off.", "This is the lowest state found from four collinear starts. The list's distances and energies, per Mn, are from rougher runs with fewer k-points, on the structure relaxed from parallel spins. With the two compared states relaxed and with the full k-points, the best other state of short period (spins opposed in half of the pairs at 8.04 Å) lies 22 meV per Mn higher. An order that turns over less often, as with two layers up and two down, or unevenly, as with one spin in four, lies closer to parallel spins, at +10.7 meV per Mn with the full k-points, but isn't counted as the best other state.", "The electrons with a U may settle in several states, and this is the lowest that a search found in this cell."]}}